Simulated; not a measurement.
{"formula": "La5Sn3N", "space_group": "P6_3/mcm", "property": "Bader charges", "method": {"name": "r²SCAN, with Bader's analysis of the density", "program": "our DFT code", "known_error": "In our tests on over 100 crystals, our DFT code's and VASP's mean charges of an element differed by 0.01 e in the median, and by about 0.3 e at most, in perchlorates, where our DFT code's match a calculation with all the electrons."}, "notes": ["Sites are numbered by element in the order of the structure's list, and are given only where an element's atoms differ by 0.05 e or more.", "A Bader charge is not an oxidation state: in a salt it's usually smaller, and in an alloy it also counts how the atoms share the space.", "Our own script averages the atoms' charges, and gives any maximum of the density on a bond between two like atoms of a non-metal or metalloid to those atoms.", "Electrons between the atoms, as in an electride, count as an atom's unless the density has a maximum there.", "The values leave out spin–orbit coupling."], "structure": {"cell": {"a": 9.44, "c": 6.929}, "sites": [["La", "4d", "1/3", "2/3", 0], ["La", "6g", 0.2145, 0, 0.25], ["Sn", "6g", 0.5953, 0, 0.25], ["N", "2b", 0, 0, 0]], "relaxed_in": "r²SCAN", "starting_structure": "a calculated one from the Alexandria database"}, "values": {"mean_charges_e": {"La": 1.43, "Sn": -1.78, "N": -1.8}, "charges_of_unlike_sites_e": {"La1": 1.28, "La2": 1.53}, "mean_basin_volumes_Å3": {"La": 24.7, "Sn": 42.3, "N": 17.0}}, "ground_state": {"method": "r²SCAN", "program": "our DFT code", "energy_above_hull_meV_per_atom": 8, "magnetic_order": "none"}, "run_times": {"this_property": ["Our DFT code, r²SCAN single point with Bader charges (18 atoms, 189 k-points): 46 s on 4 vCPUs (AMD EPYC)."]}}